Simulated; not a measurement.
{"material": "I4/mcm CuAl₂(110) on P4/mmm CuAu(110)", "family": "joints between two conductors", "design": {"substrate": "CuAu", "film": "CuAl2", "fit": 1}, "method": "One abrupt interface between two stoichiometric slabs in vacuum, at 0 K, with the film strained to the substrate. Indices are on the axes of each space group's standard setting. Each crystal was relaxed beforehand in r²SCAN+rVV10 in VASP. The learned potential PET-MAD ranked its faces and endings, and with D3 chose the arrangement, and but for magnetic metals and some other magnets set the film's thinning and inner displacements and each slab's far face, which DFT holds as they are. r²SCAN+rVV10 in our DFT code (PAW, 480 eV, dipole correction) relaxed up to 6 Å on each side of the interface, and the same atoms of each slab alone, for up to three pairs of endings. The values are those of the pair with the highest work of separation less the cost of its two cuts, which is the potential's less what the bare slabs gain in DFT.", "check_against_measurements": {"summary": "The works were compared with published values for 30 pairs. The 6 pairs of solid elements, whose values rest on estimated surface energies, were 0.27 J/m² off (root mean square), but the 24 of a metal on a carbide, nitride or boride, mostly measured as liquid drops and then raised by 28% (the median by which the solid metals' calculated surface energies exceed their liquids' measured surface tensions), were 1.3 J/m² too high on average, and their differences hardly beat predicting none (1.15 against 1.26 J/m²). The work functions of 41 faces, nearly all of elements, were 0.31 eV off, and 0.11 eV too low on average. Works between other compounds, and the distance, are unchecked. About a fifth of the library was added after this comparison: most of its magnets, ordered alloys and semimetals, every crystal of over 24 atoms, and those with Pr, Nd or a noble gas.", "properties": {"work of separation": {"bar": "missed, with an error in a change of 1.18 J/m², against a bar of 0.45 and 1.44 for predicting no change", "least_change_taken_as_resolved": "1.45 J/m²"}, "contact potential": {"bar": "missed, with an error in a change of 0.41 eV, against a bar of 0.30 and 0.82 for predicting no change", "least_change_taken_as_resolved": "0.45 eV"}}}, "warnings": ["Nothing tests how far the two crystals would react in time, or whether this interface could be grown. Other faces, endings or oxygen contents can give very different values."], "caution": "Some of these results are doubtful; see the notes after them.", "substrate": {"formula": "CuAu", "space_group": "P4/mmm", "face": "(110)", "cells_in_the_ending": 1, "outer_planes_before_relaxing": "CuAu, CuAu at 2.0 Å", "on_the_relaxed_bare_face": "each element's outermost atom lies at a depth of 0.0 Å for Au and 0.1 Å for Cu", "bare_work_function_eV": 4.96}, "film": {"formula": "CuAl2", "space_group": "I4/mcm", "face": "(110)", "cells_in_the_ending": 1, "outer_planes_before_relaxing": "Al₂, Al at 1.3 Å, Cu₂ at 2.1 Å, Al at 2.9 Å", "on_the_relaxed_bare_face": "each element's outermost atom lies at a depth of 0.0 Å for Al and 2.2 Å for Cu", "note": "The lattice lengths are the unstrained crystal's, and the bare levels the strained film's.", "bare_work_function_eV": 4.39}, "fit": "3 cells of CuAl₂(110) on 4 of CuAu(110), with [1-1-3] along [1-12], in 56.2 Å² and 102 atoms; the film is strained by −3.2% and −4.6% in the plane and +3.0% along its normal", "values": {"work_of_separation_J_per_m2": 2.54, "shortest_distance_across_A": 2.37, "contact_potential_eV": -0.58}, "standard_errors": {"work_of_separation_J_per_m2": 0.03, "contact_potential_eV": 0.07}, "definitions": {"work_of_separation_J_per_m2": "The energy to part the interface into two relaxed slabs, with the film still strained.", "shortest_distance_across_A": "The shortest distance between an atom of the substrate and one of the film.", "contact_potential_eV": "The film's work function less the substrate's, on the bare faces that join.", "standard_errors": "Rough allowances for tied endings, a field in a slab, charge in r²SCAN's bands or a semimetal's gap on the k-mesh. They aren't statistical, and leave out the method's own error."}, "search": ["the learned potential PET-MAD, with D3's dispersion, relaxed 32 placings of 2 pairs of endings, and has a work of separation of 2.87 J/m² for this one", "CuAu ends, before relaxing and in one cell of its face, in CuAu, CuAu at 2.0 Å", "CuAl₂ ends, before relaxing and in one cell of its face, in Al₂, Al at 1.3 Å, Cu₂ at 2.1 Å, Al at 2.9 Å", "CuAu's (110) is (100) on the fcc-like axes that are often used for it"], "other_endings": ["in the same DFT with CuAl₂ ending in Al, Cu₂ at 0.8 Å, Al at 1.5 Å, Al₂ at 2.9 Å, which ranks 0.08 J/m² behind: contact potential −0.71 eV and work of separation 2.47 J/m², with a bare work function of 4.25 eV for CuAl₂ and Al–Cu nearest across (its joined cell's furthest atom, of Au, moved 0.34 Å)", "another pair of endings ties with the first, in this ranking or in the potential's alone, so its values could have come first"], "bonding": "shortest distance across 2.37 Å (Al–Cu, the film's atom first); contacts within 1.17 times their covalent radii and 0.7 Å of both atoms' shortest: Al–Cu 14.2 per nm² at 2.37–2.69 Å, Al–Au 24.9 per nm² at 2.47–2.98 Å", "structure": {"cell_A": [[6.854, 4.098, 0.0], [-6.854, 4.098, 0.0], [0.0, 0.0, 38.4]], "symbols": "Cu Au Cu Au Cu Au Cu Au Cu Au Cu Au Cu Au Cu Au Cu Au Cu Au Cu Au Cu Au Cu Au Cu Au Cu Au Cu Au Cu Au Cu Au Cu Au Cu Au Cu Au Cu Au Cu Au Cu Au Al Cu Cu Al Al Al Al Cu Cu Al Al Al Al Cu Cu Al Al Al Al Cu Cu Al Al Al Al Cu Cu Al Al Al Al Cu Cu Al Al Al Al Cu Cu Al Al Al Al Cu Cu Al Al Al Al Cu Cu Al Al Al", "substrate_atoms": 48, "positions_from_the_learned_potential_A": [[-3.43, 6.14, 7.5], [-1.72, 4.09, 7.42], [-3.43, 4.1, 9.45], [-1.71, 6.15, 9.5], [-3.43, 6.14, 11.53], [-1.71, 4.1, 11.53], [-3.47, 4.12, 13.54], [-1.72, 6.18, 13.54], [3.38, 2.06, 15.59], [-1.7, 4.1, 15.42], [-3.22, 4.08, 17.45], [-1.72, 6.29, 17.5], [-0.0, 2.04, 7.5], [-5.14, 4.09, 7.42], [-0.0, 8.19, 9.45], [1.71, 2.05, 9.5], [0.0, 2.05, 11.53], [-5.14, 4.1, 11.53], [-6.83, 4.09, 13.58], [1.66, 2.05, 13.59], [-0.01, 2.06, 15.8], [-5.13, 4.1, 15.65], [0.01, 0.08, 17.59], [1.91, 2.03, 17.96], [-0.0, 6.14, 7.5], [1.71, 4.09, 7.42], [-0.0, 4.1, 9.45], [1.71, 6.15, 9.5], [0.0, 6.14, 11.53], [1.71, 4.1, 11.53], [0.04, 4.13, 13.53], [1.76, 6.15, 13.59], [0.05, 6.17, 15.59], [1.7, 4.1, 15.65], [-0.2, 4.09, 17.45], [1.53, 6.13, 17.96], [3.42, 6.14, 7.5], [5.14, 4.09, 7.42], [3.42, 4.1, 9.45], [-1.71, 2.05, 9.5], [3.43, 6.14, 11.53], [5.14, 4.1, 11.53], [3.4, 4.09, 13.58], [-1.71, 2.04, 13.56], [-3.41, 2.07, 15.79], [5.14, 4.17, 15.55], [3.42, 4.18, 17.6], [-1.71, 2.03, 18.22], [0.57, 2.33, 30.98], [1.72, 4.37, 30.38], [-0.57, 4.37, 30.39], [2.86, 2.33, 29.58], [0.58, 3.65, 28.23], [0.58, 1.0, 28.23], [2.86, 2.32, 26.89], [-0.56, 4.37, 26.06], [1.72, 4.37, 26.06], [0.58, 2.32, 25.22], [2.86, 3.63, 23.92], [-3.99, 5.11, 23.9], [0.58, 2.35, 22.54], [1.73, 4.39, 21.78], [-0.56, 4.41, 21.67], [2.86, 2.36, 20.72], [0.78, 3.82, 19.57], [0.41, 1.14, 19.78], [-1.71, 6.42, 30.98], [6.29, 4.37, 30.38], [4.0, 4.37, 30.39], [0.58, 6.42, 29.58], [5.15, 3.65, 28.23], [-1.71, 5.1, 28.23], [0.58, 6.42, 26.89], [4.0, 4.37, 26.06], [6.29, 4.37, 26.06], [-1.71, 6.42, 25.22], [0.58, 7.73, 23.92], [0.57, 5.11, 23.9], [-1.71, 6.39, 22.57], [6.28, 4.33, 21.8], [4.01, 4.34, 21.81], [0.58, 6.46, 20.72], [5.15, 3.63, 19.56], [-1.71, 4.79, 19.46], [2.86, 6.42, 30.98], [-2.85, 4.37, 30.38], [-5.13, 4.37, 30.39], [-1.71, 2.33, 29.58], [-3.99, 3.65, 28.23], [2.86, 5.1, 28.23], [-1.71, 2.32, 26.89], [-5.13, 4.37, 26.06], [-2.85, 4.37, 26.06], [2.86, 6.42, 25.22], [-1.71, 3.66, 23.87], [-1.71, 1.04, 23.93], [2.85, 6.45, 22.54], [-2.86, 4.41, 21.67], [-5.15, 4.4, 21.77], [-1.71, 2.33, 20.94], [-4.2, 3.82, 19.57], [3.03, 5.24, 19.79]], "relaxed_positions_A": [[-3.43, 6.14, 7.5], [-1.72, 4.09, 7.42], [-3.43, 4.1, 9.45], [-1.71, 6.15, 9.5], [-3.43, 6.14, 11.53], [-1.71, 4.1, 11.53], [-3.46, 4.12, 13.54], [-1.71, 6.16, 13.55], [3.37, 2.05, 15.6], [-1.71, 4.08, 15.45], [-3.2, 4.02, 17.5], [-1.71, 6.24, 17.5], [-0.0, 2.04, 7.5], [-5.14, 4.09, 7.42], [-0.0, 8.19, 9.45], [1.71, 2.05, 9.5], [0.0, 2.05, 11.53], [-5.14, 4.1, 11.53], [-6.83, 4.07, 13.58], [1.65, 2.04, 13.61], [-0.02, 2.03, 15.82], [-5.12, 4.07, 15.67], [0.02, 0.02, 17.64], [1.88, 1.97, 17.94], [-0.0, 6.14, 7.5], [1.71, 4.09, 7.42], [-0.0, 4.1, 9.45], [1.71, 6.15, 9.5], [0.0, 6.14, 11.53], [1.71, 4.1, 11.53], [0.04, 4.12, 13.54], [1.78, 6.14, 13.61], [0.06, 6.15, 15.6], [1.69, 4.07, 15.67], [-0.22, 4.02, 17.5], [1.55, 6.07, 17.94], [3.42, 6.14, 7.5], [5.14, 4.09, 7.42], [3.42, 4.1, 9.45], [-1.71, 2.05, 9.5], [3.43, 6.14, 11.53], [5.14, 4.1, 11.53], [3.4, 4.07, 13.58], [-1.71, 2.03, 13.58], [-3.4, 2.03, 15.82], [5.14, 4.15, 15.58], [3.41, 4.12, 17.64], [-1.71, 1.94, 18.3], [0.57, 2.37, 31.1], [1.72, 4.42, 30.5], [-0.57, 4.42, 30.5], [2.86, 2.37, 29.7], [0.58, 3.69, 28.34], [0.58, 1.05, 28.34], [2.86, 2.37, 27.01], [-0.57, 4.42, 26.18], [1.72, 4.42, 26.18], [0.58, 2.37, 25.34], [2.86, 3.66, 24.02], [-3.99, 5.14, 23.99], [0.58, 2.38, 22.62], [1.72, 4.43, 21.86], [-0.56, 4.46, 21.75], [2.86, 2.38, 20.72], [0.76, 3.79, 19.64], [0.42, 1.13, 19.83], [-1.71, 6.47, 31.1], [6.29, 4.42, 30.5], [4.0, 4.42, 30.5], [0.58, 6.47, 29.7], [5.15, 3.69, 28.34], [-1.71, 5.15, 28.34], [0.58, 6.46, 27.01], [4.0, 4.42, 26.18], [6.29, 4.42, 26.18], [-1.71, 6.46, 25.34], [0.58, 7.76, 24.02], [0.57, 5.14, 23.99], [-1.71, 6.44, 22.69], [6.28, 4.37, 21.89], [4.01, 4.37, 21.89], [0.57, 6.48, 20.72], [5.14, 3.59, 19.62], [-1.71, 4.83, 19.53], [2.86, 6.47, 31.1], [-2.85, 4.42, 30.5], [-5.14, 4.42, 30.5], [-1.71, 2.37, 29.7], [-3.99, 3.69, 28.34], [2.86, 5.15, 28.34], [-1.71, 2.37, 27.01], [-5.14, 4.42, 26.18], [-2.85, 4.42, 26.18], [2.86, 6.46, 25.34], [-1.71, 3.69, 23.96], [-1.71, 1.09, 24.02], [2.85, 6.48, 22.62], [-2.86, 4.46, 21.75], [-5.14, 4.43, 21.86], [-1.71, 2.37, 20.96], [-4.18, 3.79, 19.64], [3.01, 5.23, 19.83]], "largest_force_eV_per_A": 0.024}, "notes_on_the_results": {"warnings": ["The calculated cell of CuAu differs in shape from its measured one by over 5%, so the fit and the strains may not be the real crystal's."]}, "run_times": ["structure search with the learned potential PET-MAD and D3 (102 atoms): 153 s on 16 vCPUs (AMD EPYC).", "r²SCAN+rVV10 relaxation of a slab in our DFT code, 5 runs (48 to 102 atoms): 64 to 206 s each on 16 vCPUs (AMD EPYC, Intel Xeon).", "r²SCAN+rVV10 single point of a slab in our DFT code, 5 runs (48 to 102 atoms): 44 to 698 s each on 16 vCPUs (AMD EPYC, Intel Xeon)."]}